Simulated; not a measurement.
{"step": "CNH* → NH* + C*", "face": "RuAl(100)", "about": "Part of a network of reactions for the thermal atomic layer deposition of RuAl on itself. The slab was cut from the crystal at rev-vdW-DF2's lattice (a = 2.993 Å), and is 8.8 Å thick, with its lowest 57% of atoms held and Al outermost. In rev-vdW-DF2 it had the lowest surface energy of 8 endings of 5 low-index faces that aren't polar, each in its smallest cell, at chemical potentials midway between those of the film's equilibria with its two neighbouring solids. In rev-vdW-DF2's tests of this slab with Cl, CO and an adatom, a finer k-mesh than the energies' moved an energy of adsorption by up to 0.02 eV (0.9%), a wider cell (where the site was the same) by 0.02 eV (0.9%), and more held layers by 0.02 eV (1.2%), where the percentages are of those energies' mean size.", "method": "Plane-wave PAW DFT in our DFT code. rev-vdW-DF2 made the structures and vibrations, from starts that learned potentials proposed, and r²SCAN+rVV10, optB88-vdW and RPBE are single points on those structures. optB88-vdW is close kin to rev-vdW-DF2, so their agreement shows little, and RPBE has no dispersion, so it binds large fragments too weakly. A star marks what is adsorbed. Each fragment is alone in its cell on a clean face, where a film that grows is crowded and rough. Energies are electronic, with no zero-point energy unless they say so. The slab is Al48Ru36, with its lowest 48 atoms held, in a cell of 1.07 nm² by 25 Å, with a dipole correction. Its k-mesh is 2×2 shifted for structures and 3×3 for energies, which are extrapolated from a Gaussian smearing of 0.2 eV. Each energy had a search for lower electronic states. rev-vdW-DF2's also tested for a magnet, and the other methods have spin only where it found one. Wavenumbers are with the slab held still, so by the reduced mass the stretch of a bond to one of its atoms is too low, by up to about half where that atom is much the lighter. Reactants and products are each at their lowest found, and apart, from runs that aren't among those timed here. Atoms count as bonded within 1.22 times the sum of their covalent radii plus 0.1 Å, and hollows of different stacking aren't told apart.", "search": "The learned potential PET-MAD began 18 scans and 40 guesses with the bonds half made, and refined the lowest, which it also tried at 24 other places. Another learned potential climbed from 32 copies of the lowest tops. DFT tried 1 of the lowest paths, and a lower one may exist. Moves between sites and conformers are taken to be faster than the step. One calculator jumped between all these structures, which is the likely cause of any warning on its trajectory's energy.", "known_errors": ["Against 15 barriers of small molecules on Ru, Rh, Ir and NiAl, derived from measurements (three are those of functionals that match molecular beams, one of them RPBE), the mean absolute error was 0.41 eV (46% of the mean size) in rev-vdW-DF2, 0.50 (55%) in r²SCAN+rVV10, 0.35 (39%) in optB88-vdW and 0.16 (18%) in RPBE. On average rev-vdW-DF2 put the 7 from the gas 0.56 eV (77%) too low, the 5 splittings on the surface 0.29 eV (31%) too low and the 3 recombinations 0.28 eV (22%) too high. In rev-vdW-DF2, 29 differences between them of over 0.2 eV (0.87 on average) were 58% off, and 86% had the right sign. So rev-vdW-DF2 missed our pass mark (0.2 eV and 25%, with differences under 50% off and 85% right in sign). RPBE met it. Trends between faces are barely tested. No measured case had a halogen, a precursor or a large ligand, or was on Mo or a silicide.", "A random 162 steps were searched again on PET-MAD alone, about three times as hard and from another seed. In rev-vdW-DF2 its top was over 0.1 eV lower (about 14% of a typical barrier) in 24, and that much higher in 11. Only 10 of the lower ones were converged saddles that lead to the products, and those were at most 0.5 eV lower.", "As a test of the program alone, VASP made r²SCAN+rVV10 single points on the same structures for 1099 steps of smaller fragments without spin. Its barriers differed from our DFT code's by a mean 0.004 eV (0.6% of their mean size), and by at most 0.03."], "outcome": "The top is a saddle that was converged on DFT's forces, with a negative curvature along its mode. DFT relaxations from its two sides gave the structures before and after it. Those could stop at 0.05 eV/Å, so either may be a shelf and no true minimum.", "top_above_the_reactants_eV": {"rev-vdW-DF2": 1.2, "r²SCAN+rVV10": 1.24, "optB88-vdW": 1.14, "RPBE": 1.23, "range": "0.10 eV, 8% of their mean size (0.10 eV without RPBE)"}, "reaction_energy_eV": {"rev-vdW-DF2": 0.27, "r²SCAN+rVV10": 0.26, "optB88-vdW": 0.2, "RPBE": 0.24, "range": "0.07 eV, 29% of their mean size (0.07 eV without RPBE)", "signs": "agree"}, "rates": {"about": "By transition-state theory, at kT/h over the highest in free energy of the top and the two sides, with no tunnelling, diffusion or count of equivalent paths. Where two fragments meet, a constant is per site, and is to be multiplied by both coverages. The adsorbate's atoms vibrate harmonically on a rigid slab, with imaginary modes and those under 50 cm⁻¹ raised to that, which understates the entropy of what is loosely bound.", "°C": [200, 300, 400], "forward": {"rev-vdW-DF2_zero_point_change_to_the_top_eV": -0.06, "rev-vdW-DF2_prefactor_over_the_top_at_300_°C_per_s": "9.1e+12", "log10_rate_constant_per_s": {"rev-vdW-DF2": [0.8, 3.0, 4.5], "r²SCAN+rVV10": [0.3, 2.6, 4.2], "optB88-vdW": [1.5, 3.5, 5.0], "RPBE": [0.5, 2.7, 4.3], "range": [1.2, 0.9, 0.8], "range_without_RPBE": [1.2, 0.9, 0.8]}}, "backward": {"rev-vdW-DF2_zero_point_change_to_the_top_eV": -0.02, "rev-vdW-DF2_prefactor_over_the_top_at_300_°C_per_s": "6.0e+12", "log10_rate_constant_per_s": {"rev-vdW-DF2": [3.1, 4.8, 6.0], "r²SCAN+rVV10": [2.4, 4.3, 5.5], "optB88-vdW": [3.0, 4.7, 5.9], "RPBE": [2.4, 4.2, 5.5], "range": [0.7, 0.6, 0.5], "range_without_RPBE": [0.7, 0.5, 0.5]}}}, "in_rev-vdW-DF2": {"apart": {"CNH*": "C to 4 Al and 1 Ru; N to 2 Al", "C*": "C to 4 Al and 1 Ru", "NH*": "N to 2 Al"}, "along_the_path": {"before": {"eV_against_the_top_on_the_structures_mesh": -1.19, "parting_C1–N2_Å": 1.48, "bonded": "C to 4 Al and 1 Ru; N to 2 Al"}, "top": {"eV_against_the_top_on_the_structures_mesh": 0.0, "parting_C1–N2_Å": 2.33, "bonded": "C to 4 Al and 1 Ru; N to 2 Al"}, "after": {"eV_against_the_top_on_the_structures_mesh": -0.35, "parting_C1–N2_Å": 3.46, "bonded": "C to 2 Al and 2 Ru; N to 2 Al"}}, "at_the_top": {"bonds_to_the_slab_Å": {"C1–Al(s)": [1.95, 1.95, 2.46, 2.46], "C1–Ru(s)": [2.12], "N2–Al(s)": [1.89, 1.89]}, "own_bonds_Å": {"N2–H3": 1.03}, "bader_charge_e": -3.03, "bader_charges_e": {"C1": -1.72, "N2": -1.64, "H3": 0.33}, "work_function_eV": {"clean": 3.36, "with_it": 3.65}, "d_band_centre_of_the_bonded_atoms_when_clean_eV": -1.24, "largest_move_of_a_slab_atom_Å": 0.22, "wavenumbers_cm-1": "246i 281 380 466 509 568 652 843 3357", "structure_Å": "C1 0.00 0.00 0.68; N2 -1.23 -1.84 1.41; H3 -1.43 -2.15 2.36; Ru(s) -0.30 -0.44 -1.37; Al(s) -2.26 -0.84 0.18; Al(s) -0.80 1.69 0.15; Al(s) 1.87 -0.08 0.15; Al(s) 0.09 -2.41 0.18"}}, "run_times": ["a search for a fragment's poses with the learned potential PET-MAD (87 atoms): 173 s on 16 vCPUs (AMD EPYC).", "a search for a step's saddles with the learned potential PET-MAD (87 atoms): 390 s on 16 vCPUs (AMD EPYC).", "rev-vdW-DF2 search for a saddle and its ends in our DFT code, with the learned potential PET-MAD choosing the steps (87 atoms): 370 s on 16 vCPUs (AMD EPYC).", "rev-vdW-DF2 relaxation of a slab in our DFT code (84 atoms): 28 s on 16 vCPUs (AMD EPYC).", "rev-vdW-DF2 single point on a slab in our DFT code, with a search for lower electronic states, 3 runs (84 to 87 atoms): 19 to 299 s each on 16 vCPUs (AMD EPYC).", "r²SCAN+rVV10 single point on a slab in our DFT code, with a search for lower electronic states, 2 runs (84 to 87 atoms): 89 to 150 s each on 16 vCPUs (AMD EPYC).", "optB88-vdW single point on a slab in our DFT code, with a search for lower electronic states, 2 runs (84 to 87 atoms): 42 to 55 s each on 16 vCPUs (AMD EPYC).", "RPBE single point on a slab in our DFT code, with a search for lower electronic states, 2 runs (84 to 87 atoms): 21 to 42 s each on 16 vCPUs (AMD EPYC).", "searches for saddles and their ends with a learned potential, and not DFT (87 atoms): 10 s on one shared H100.", "rev-vdW-DF2 force constants of an adsorbate by finite differences in our DFT code (87 atoms): 293 s on 16 vCPUs (AMD EPYC)."]}